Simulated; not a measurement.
{"formula": "Ti3Pd4Au", "space_group": "Pmma", "property": "relaxed structure and formation energy", "method": {"name": "r²SCAN", "program": "dft", "known_error": "On alloys and other crystals with few anions or none in our tests, it missed measured formation enthalpies by 0.05 eV per atom and volumes by 1.5% on average. Its competing phases and elements may have used any of our builds. Put on one zero, their energies agreed within 0.13 meV per atom in nine of ten, but about one magnetic run in fifty ended in another state."}, "notes": ["A learned potential took the relaxation's first steps, and DFT finished it. No distortion of lower symmetry was looked for, except any that an order of spins or orbitals brings, so the crystal may be unstable against one.", "The values with spin–orbit coupling rest on a further run, with no atom moved and the spins started along c. All the others leave it out.", "The hull is built from a list of measured and predicted phases of these elements, in the same method. Most of those were relaxed by a learned potential and then loosely by DFT, which in a few left the potential's cell as it was.", "In our tests the cohesive energies of 22 transition metals missed by 0.4 eV per atom on average, and a compound carries its elements' errors in proportion.", "The states at the Fermi level are averaged over about 0.1 eV.", "A label such as Ti1 counts that element's sites, in the structure's order.", "The formation energy is relative to ω-Ti (lower in r²SCAN than its usual form), fcc Pd (ferromagnetic in r²SCAN, unlike the real metal; the moments lower that metal by about 10 meV per Pd atom) and fcc Au.", "Our list of phases has no other structure of this formula, so none was compared.", "r²SCAN can give a metal moments that are too large, or that the real one lacks, and can choose the wrong order."], "values": {"formation_energy_eV_per_atom": -0.541, "energy_above_hull_meV_per_atom": 82, "cohesive_energy_eV_per_atom": 4.78, "band_gap_eV": 0.0, "states_at_fermi_level_per_eV_per_atom": 0.63, "unenhanced_sommerfeld_coefficient_mJ_per_K2_per_mol_of_atoms": 1.49, "density_g_per_cm3": 10.28, "volume_Å3_per_atom": 15.48, "magnetic_order": "antiferromagnetic", "kind_of_order_is_decided_in_this_method": true, "net_moment_μB_per_formula_unit": 0.0, "formation_energy_with_spin_orbit_eV_per_atom": -0.547, "band_gap_with_spin_orbit_eV": 0.0, "states_at_fermi_level_with_spin_orbit_per_eV_per_atom": 0.63, "dimensions_of_bonding": 3, "is_polar": false, "nearest_neighbours_Å": {"Ti–Pd": 2.68, "Pd–Au": 2.78}, "neighbours": {"Ti1": "8 Pd (4 at 2.76 and 4 at 2.77 Å), 2 Au at 2.82 Å and 2 Ti at 2.93 Å [cuboctahedron]", "Ti2": "8 Pd (2 at 2.68, 4 at 2.74 and 2 at 2.86 Å) and 4 Ti (2 at 2.82 and 2 at 2.93 Å) [anticuboctahedron]", "Ti3": "8 Pd (2 at 2.75, 4 at 2.80 and 2 at 2.84 Å), 2 Ti at 2.82 Å and 2 Au at 2.83 Å [anticuboctahedron]", "Pd1": "6 Ti (2 at 2.74, 2 at 2.77 and 2 at 2.80 Å), 4 Pd (1 at 2.78, 1 at 2.85 and 2 at 2.86 Å) and 2 Au at 2.79 Å [cuboctahedron]", "Pd2": "6 Ti at 2.68 to 2.86 Å, 4 Pd (1 at 2.78 and 3 at 2.86 Å) and 2 Au at 2.78 Å [anticuboctahedron]", "Au": "8 Pd (4 at 2.78 and 4 at 2.79 Å) and 4 Ti (2 at 2.82 and 2 at 2.83 Å) [cuboctahedron]"}, "lowest_mixture_of_other_formulas": [{"formula": "Ti2Pd3Au", "space_group": "P4mm", "share_of_atoms": 0.667, "formation_energy_eV_per_atom": -0.646, "structure_is_by_analogy": true}, {"formula": "Ti2Pd3", "space_group": "Cmcm", "share_of_atoms": 0.278, "formation_energy_eV_per_atom": -0.616, "structure_is_from": "the Materials Project"}, {"formula": "Ti3Au", "space_group": "Pm-3n", "share_of_atoms": 0.056, "formation_energy_eV_per_atom": -0.387, "structure_is_from": "the Materials Project"}], "energy_above_that_mixture_meV_per_atom": 82}, "structure": {"cell": {"a": 9.157, "b": 5.634, "c": 4.8}, "sites": [["Ti", "2a", 0, 0, 0], ["Ti", "2e", 0.25, 0, 0.3801], ["Ti", "2f", 0.25, 0.5, 0.3471], ["Pd", "4h", 0, 0.247, 0.5], ["Pd", "4k", 0.25, 0.2464, 0.8585], ["Au", "2b", 0, 0.5, 0]], "relaxed_in": "r²SCAN", "before_relaxation": {"source": "a calculated one from the Alexandria database", "space_group": "Pmma", "cell": {"a": 9.234, "b": 5.656, "c": 4.841}, "sites": [["Ti", "2a", 0, 0, 0], ["Ti", "2e", 0.25, 0, 0.3814], ["Ti", "2f", 0.25, 0.5, 0.3499], ["Pd", "4h", 0, 0.2458, 0.5], ["Pd", "4k", 0.25, 0.2451, 0.8605], ["Au", "2b", 0, 0.5, 0]]}}, "run_times": {"relaxation_and_ground_state": ["The learned potential PET-MAD, first guess at the structure, which DFT may not use (16 atoms): 23 s on 4 vCPUs (AMD EPYC).", "r²SCAN single point, 2 runs (16 atoms): 29 s (180 k-points, light settings) and 53 s (36 k-points, spin-polarised) on 4 vCPUs (Intel Xeon).", "r²SCAN single point, 36 runs (spin-polarised): from 10 s (16 atoms, 180 k-points, light settings) to 4.8 min (32 atoms, 96 k-points, light settings) on 16 vCPUs, summing to 42 min.", "r²SCAN relaxation, 2 runs (spin-polarised, 5 steps): 50 s (32 atoms, 96 k-points) and 53 s (16 atoms, 150 k-points) on 16 vCPUs.", "r²SCAN single point, 2 runs (16 atoms, 180 k-points, spin-polarised, light settings): 4.7 to 5.4 min each on 16 vCPUs (Intel Xeon).", "r²SCAN single point with band energies (32 atoms, 192 k-points, bands at 95 k-points, spin-polarised): 1.7 min on 16 vCPUs (Intel Xeon).", "r²SCAN single point with density of states (32 atoms, 48 k-points, 384-point k-mesh for the density of states, spin-polarised): 2.0 min on 16 vCPUs (Intel Xeon).", "r²SCAN+SOC single point with density of states (32 atoms, 48 k-points, 384-point k-mesh for the density of states): 4.2 min on 16 vCPUs (Intel Xeon).", "Together these used 17 vCPU-hours."]}}